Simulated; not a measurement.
{"formula": "AgAl2O2(AsO4)", "space_group": "C2/c", "property": "Bader charges", "method": {"name": "r²SCAN, with Bader's analysis of the density", "program": "our DFT code", "known_error": "In our tests on over 100 crystals, our DFT code's and VASP's mean charges of an element differed by 0.01 e in the median, and by about 0.3 e at most, in perchlorates, where our DFT code's match a calculation with all the electrons."}, "notes": ["Sites are numbered by element in the order of the structure's list, and are given only where an element's atoms differ by 0.05 e or more.", "A Bader charge is not an oxidation state: in a salt it's usually smaller, and in an alloy it also counts how the atoms share the space.", "Our own script averages the atoms' charges, and gives any maximum of the density on a bond between two like atoms of a non-metal or metalloid to those atoms.", "The remaining notes are on the crystal's structure and ground state.", "r²SCAN puts Cu's and Ag's filled d levels too high, so such a compound's gap is typically 0.8 to 1.5 eV too narrow, and can close."], "values": {"mean_charges_e": {"Ag": 0.72, "Al": 2.59, "As": 2.9, "O": -1.47}, "charges_of_unlike_sites_e": {"O1": -1.36, "O2": -1.7, "O3": -1.34}, "mean_basin_volumes_Å3": {"Ag": 19.8, "Al": 3.4, "As": 7.6, "O": 15.3}}, "structure": {"cell": {"a": 8.638, "b": 11.005, "c": 5.808, "beta": 114.14}, "sites": [["Ag", "4e", 0, 0.1026, 0.25], ["Al", "8f", 0.1266, 0.426, 0.1594], ["As", "4e", 0, 0.8036, 0.25], ["O", "8f", 0.0926, 0.2744, 0.0193], ["O", "8f", 0.1196, 0.4504, 0.4594], ["O", "8f", 0.1376, 0.1006, 0.7024]], "relaxed_in": "r²SCAN", "starting_structure": "a calculated one from the Alexandria database"}, "ground_state": {"method": "r²SCAN", "program": "our DFT code", "energy_above_hull_meV_per_atom": 70, "magnetic_order": "none"}, "run_times": {"this_property": ["Our DFT code, r²SCAN single point with Bader charges (20 atoms, 175 k-points): 11 s on 16 vCPUs (AMD EPYC)."]}}